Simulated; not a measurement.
{"formula": "Cu2CdGeSe2S2", "space_group": "C2", "property": "Bader charges", "method": {"name": "r²SCAN, with Bader's analysis of the density", "program": "our DFT code", "known_error": "In our tests on over 100 crystals, our DFT code's and VASP's mean charges of an element differed by 0.01 e in the median, and by about 0.3 e at most, in perchlorates, where our DFT code's match a calculation with all the electrons."}, "notes": ["A Bader charge is not an oxidation state: in a salt it's usually smaller, and in an alloy it also counts how the atoms share the space.", "Our own script averages the atoms' charges, and gives any maximum of the density on a bond between two like atoms of a non-metal or metalloid to those atoms.", "The remaining notes are on the crystal's structure and ground state.", "r²SCAN puts Cu's and Ag's filled d levels too high, so such a compound's gap is typically 0.6 to 1.1 eV too narrow, and can close."], "values": {"mean_charges_e": {"Cu": 0.48, "Cd": 0.87, "Ge": 1.16, "Se": -0.66, "S": -0.84}, "mean_basin_volumes_Å3": {"Cu": 14.6, "Cd": 20.5, "Ge": 15.1, "Se": 28.4, "S": 24.7}}, "structure": {"cell": {"a": 12.092, "b": 5.626, "c": 5.64, "beta": 117.02}, "sites": [["Cu", "4c", 0.2505, 0, 0.2798], ["Cd", "2a", 0, 0.4955, 0], ["Ge", "2b", 0, 0.015, 0.5], ["Se", "4c", 0.1381, 0.7775, 0.8663], ["S", "4c", 0.1313, 0.2344, 0.4021]], "relaxed_in": "r²SCAN", "starting_structure": "a calculated one from the Open Quantum Materials Database"}, "ground_state": {"method": "r²SCAN", "program": "our DFT code", "energy_above_hull_meV_per_atom": 12, "magnetic_order": "none"}, "run_times": {"this_property": ["Our DFT code, r²SCAN single point with Bader charges (8 atoms, 240 k-points): 44 s on 4 vCPUs (Intel Xeon)."]}}